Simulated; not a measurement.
{"formula": "Y4CuSe3", "space_group": "Cmmm", "property": "electric field gradients and quadrupole couplings", "method": {"name": "r²SCAN", "program": "dft", "known_error": "In our tests on 74 crystals, none a known magnet or with a U, 83 quadrupole couplings lay typically 10% from the measured ones, but small ones can be far off, and in four salts with nearly degenerate d orbitals Fe's Mössbauer splittings were mostly 1.6 to 3 times too large."}, "notes": ["The gradients are for atoms at rest. Vzz is the tensor's principal value of largest size. A coupling is the size of eQVzz/h, for the isotope's tabulated quadrupole moment Q (Stone, IAEA, INDC(NDS)-0833, 2021). A site's number counts its element's sites in the structure's order.", "The gradients are those of the magnetic state, whose order, uneven filling of the orbitals or slight distortion can give a site a gradient or an asymmetry that the structure's symmetry forbids. Where it makes a site's atoms differ, the largest is given. An NQR line leaves out the hyperfine field of that order, which would split it."], "caution": "Some of these results are doubtful; see the notes after them.", "structure": {"cell": {"a": 8.32, "b": 11.569, "c": 3.98}, "sites": [["Y", "4g", 0.2639, 0, 0], ["Y", "4j", 0, 0.2574, 0.5], ["Cu", "2c", 0.5, 0, 0.5], ["Se", "2d", 0, 0, 0.5], ["Se", "4e", 0.25, 0.25, 0]], "relaxed_in": "r²SCAN", "starting_structure": "a calculated one from the Alexandria database"}, "values": {"sites": {"Y1": {"Vzz_1e21_V_per_m2": 1.54, "asymmetry": 0.94}, "Y2": {"Vzz_1e21_V_per_m2": -3.45, "asymmetry": 0.43}, "Cu": {"Vzz_1e21_V_per_m2": 4.15, "asymmetry": 0.68, "Vzz_axis": "along c", "isotope": "63Cu", "quadrupole_coupling_size_MHz": 22.1, "highest_NQR_line_MHz": 11.9}, "Se1": {"Vzz_1e21_V_per_m2": 2.91, "asymmetry": 0.11}, "Se2": {"Vzz_1e21_V_per_m2": 2.37, "asymmetry": 0.84}}}, "ground_state": {"method": "r²SCAN", "program": "dft", "energy_above_hull_meV_per_atom": 30, "magnetic_order": "ferromagnetic", "kind_of_order_is_decided_in_this_method": false}, "notes_on_the_results": {"notes": ["By Löwdin's projections, Cu's d orbitals hold 9.67 electrons, and dxy + dx²−y² − (dxz + dyz)/2 − dz² is 0.00, with z along the axis of Vzz. These counts move charge from anions to cations, so they compare only between sites with like neighbours, and to about 0.03 electron. A positive imbalance makes Vzz more positive, but uneven p orbitals, which aren't counted, often outweigh it.", "At Y1, Y2, Se1 and Se2, a coarser mesh of k-points may change the gradient by up to a quarter, or by 0.04 × 10²¹ V/m² where it is small.", "Where the asymmetry is near 1, Vzz's sign and axis say little.", "The remaining notes are on the crystal's structure and ground state.", "The magnetic order is undecided, since no order with opposed spins was tried. DFT often gives a metal weak moments that the real one lacks, so this one's may not be real."]}, "run_times": {"this_property": ["r²SCAN single point with electric field gradients, 2 runs (8 atoms, spin-polarised): 72 s (960 k-points) and 2.0 min (2,176 k-points) on 16 vCPUs (AMD EPYC).", "r²SCAN single point (8 atoms, 432 k-points, spin-polarised): 32 s on 16 vCPUs (AMD EPYC).", "Together these used 61 vCPU-minutes."]}}